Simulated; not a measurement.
{"formula": "MgMnTiS4", "space_group": "Imma", "property": "phonon spectrum", "method": {"name": "harmonic phonons by finite displacements in r²SCAN", "program": "The DFT code for the forces and phonopy 4.13 for the interpolation, with our own scripts for the force constants and sums", "known_error": "In our tests on crystals that r²SCAN makes magnetic metals, the highest optical frequency at Γ, without any longitudinal shift, was typically 4% from the measured one and at worst 19% (12 crystals), but it gave a stable ferromagnet (hcp Co) a large imaginary mode in two programs."}, "notes": ["The force constants are from frozen waves at 5 distinct wavevectors, on a superlattice that is at least 14 Å across.", "The electrons are smeared by 0.15 eV, which weakens any anomaly that comes from the Fermi surface.", "The sums over the modes are given whether or not the crystal survives to each temperature, and leave out anharmonicity, thermal expansion, the electrons' part and the spins' part.", "The k-points can move a metal's low modes far: in our tests a denser mesh raised one by half in one metal, and made a large imaginary one real in another.", "An instability that the Fermi surface causes between the calculated wavevectors could be missed, as could a weak one to a uniform strain.", "The Debye temperature is that of a Debye spectrum with the same mean frequency, and can lie far from the usual one, which rests on the sound waves.", "The dispersion's lines are in the reciprocal axes of the conventional cell, and run from Γ up to the wave that doubles the primitive cell. A point with * is interpolated, which is least sure for the lowest branches, and can make a real mode imaginary.", "Wavevectors q are in the reciprocal axes of the conventional cell.", "The remaining notes are on the crystal's structure and ground state.", "Without a U, r²SCAN can turn an insulating sulfide or selenide with moments into a metal, as r²SCAN did GaV₄S₈ in our tests, though most such metals had no gap in HSE06 either.", "r²SCAN can give a metal moments that are too large, or that the real one lacks, and can choose the wrong order."], "caution": "The crystal's structure or ground state is in some doubt; see the notes after the results.", "values": {"has_imaginary_modes": false, "highest_frequency_cm-1": 386, "optical_frequencies_at_gamma_cm-1": [77, 81, 87, 98, 100, 108, 117, 118, 122, 152, 159, 170, 177, 182, 183, 188, 198, 209, 210, 221, 227, 231, 247, 253, 259, 263, 272, 286, 287, 299, 299, 331, 342, 348, 351, 358, 362, 366, 370], "frequencies_at_zone_boundary_cm-1": {"q = (0, 1/2, 1/2)": [49, 50, 81, 84, 90, 91, 94, 118, 121, 123, 134, 154, 157, 165, 168, 174, 187, 193, 193, 202, 208, 212, 220, 224, 227, 241, 242, 255, 257, 270, 272, 280, 281, 288, 326, 333, 342, 356, 361, 366, 374, 384], "q = (1/2, 0, 1/2)": [59, 60, 76, 79, 82, 92, 108, 112, 113, 130, 139, 142, 155, 167, 168, 172, 180, 198, 205, 207, 209, 220, 229, 233, 235, 239, 250, 253, 255, 256, 263, 266, 270, 278, 326, 330, 345, 351, 354, 363, 376, 377], "q = (0, 0, 1)": [68, 70, 83, 90, 91, 102, 106, 114, 116, 125, 152, 156, 159, 159, 165, 170, 185, 193, 195, 199, 208, 212, 230, 230, 233, 235, 242, 251, 257, 258, 280, 283, 288, 297, 330, 338, 340, 341, 351, 369, 372, 386], "q = (1/2, 1/2, 0)": [70, 70, 87, 87, 95, 95, 114, 114, 124, 124, 140, 140, 155, 155, 163, 163, 198, 198, 200, 200, 219, 219, 233, 233, 236, 236, 251, 251, 253, 253, 272, 272, 274, 274, 336, 336, 337, 337, 358, 358, 375, 375]}, "dispersion_cm-1": {"(ζ, 0, 0)": {"ζ = 0": [0, 0, 0, 77, 81, 87, 98, 100, 108, 117, 118, 122, 152, 159, 170, 177, 182, 183, 188, 198, 209, 210, 221, 227, 231, 247, 253, 259, 263, 272, 286, 287, 299, 299, 331, 342, 348, 351, 358, 362, 366, 370], "ζ = 1/2*": [45, 74, 78, 87, 90, 91, 106, 109, 119, 122, 134, 145, 150, 157, 176, 179, 190, 191, 203, 204, 209, 214, 229, 230, 234, 240, 251, 253, 254, 257, 265, 266, 276, 285, 328, 329, 346, 348, 353, 362, 373, 379], "ζ = 1": [68, 70, 83, 90, 91, 102, 106, 114, 116, 125, 152, 156, 159, 159, 165, 170, 185, 193, 195, 199, 208, 212, 230, 230, 233, 235, 242, 251, 257, 258, 280, 283, 288, 297, 330, 338, 340, 341, 351, 369, 372, 386]}, "(0, ζ, 0)": {"ζ = 0": [0, 0, 0, 77, 81, 87, 98, 100, 108, 117, 118, 122, 152, 159, 170, 177, 182, 183, 188, 198, 209, 210, 221, 227, 231, 247, 253, 259, 263, 272, 286, 287, 299, 299, 331, 342, 348, 351, 358, 362, 366, 370], "ζ = 1/2*": [46, 75, 81, 84, 91, 93, 94, 116, 119, 122, 128, 146, 160, 170, 173, 174, 179, 184, 195, 204, 205, 212, 214, 233, 237, 241, 254, 254, 259, 261, 262, 282, 286, 286, 327, 338, 340, 354, 364, 367, 367, 384], "ζ = 1": [68, 70, 83, 90, 91, 102, 106, 114, 116, 125, 152, 156, 159, 159, 165, 170, 185, 193, 195, 199, 208, 212, 230, 230, 233, 235, 242, 251, 257, 258, 280, 283, 288, 297, 330, 338, 340, 341, 351, 369, 372, 386]}, "(0, 0, ζ)": {"ζ = 0": [0, 0, 0, 77, 81, 87, 98, 100, 108, 117, 118, 122, 152, 159, 170, 177, 182, 183, 188, 198, 209, 210, 221, 227, 231, 247, 253, 259, 263, 272, 286, 287, 299, 299, 331, 342, 348, 351, 358, 362, 366, 370], "ζ = 1/2*": [49, 50, 78, 81, 82, 88, 103, 107, 109, 120, 130, 146, 158, 160, 167, 167, 181, 190, 195, 201, 201, 210, 220, 236, 236, 242, 255, 255, 265, 268, 271, 280, 290, 298, 330, 341, 342, 349, 356, 367, 368, 380], "ζ = 1": [68, 70, 83, 90, 91, 102, 106, 114, 116, 125, 152, 156, 159, 159, 165, 170, 185, 193, 195, 199, 208, 212, 230, 230, 233, 235, 242, 251, 257, 258, 280, 283, 288, 297, 330, 338, 340, 341, 351, 369, 372, 386]}}, "density_of_states": {"bin_width_cm-1": 20, "percent_of_modes": [0, 0, 2, 4, 9, 6, 5, 6, 6, 7, 8, 7, 9, 8, 4, 0, 5, 7, 6, 1]}, "mean_frequency_cm-1": 213, "mean_frequency_by_element_cm-1": {"Mg": 250, "Mn": 149, "Ti": 172, "S": 230}, "debye_temperature_of_the_mean_frequency_K": 409, "widest_gap_cm-1": 27, "branch_groups": [{"branches": 34, "range_cm-1": [0, 299], "kinetic_energy_percent": {"S": 55, "Mn": 17, "Ti": 17, "Mg": 12}}, {"branches": 8, "range_cm-1": [326, 386], "kinetic_energy_percent": {"S": 68, "Mg": 26}}], "zero_point_energy_meV_per_atom": 39.6, "vibrational_free_energy_meV_per_atom": {"50 K": 39, "100 K": 37, "200 K": 22, "298 K": -3, "600 K": -120, "1000 K": -335}, "vibrational_entropy_J_per_K_mol_atoms": {"50 K": 2.3, "100 K": 8.2, "200 K": 19.8, "298 K": 28.4, "600 K": 44.9, "1000 K": 57.5}, "isochoric_heat_capacity_J_per_K_mol_atoms": {"50 K": 4.9, "100 K": 12.7, "200 K": 20.2, "298 K": 22.6, "600 K": 24.3, "1000 K": 24.7}, "isochoric_specific_heat_at_298_K_J_per_g_K": 0.619, "mean_on_site_force_constant_N_per_m": {"Mg": 102, "Mn": 91, "Ti": 105, "S": 114}, "rms_displacement_along_one_axis_at_298_K_Å": {"Mg": 0.107, "Mn": 0.115, "Ti": 0.114, "S": 0.101}, "rms_displacement_along_one_axis_at_0_K_Å": {"Mg": 0.059, "Mn": 0.052, "Ti": 0.053, "S": 0.053}, "rms_displacement_by_axis_at_298_K_Å": {"Mg": {"a": 0.104, "b": 0.113, "c": 0.103}, "Mn": {"a": 0.106, "b": 0.103, "c": 0.133}, "Ti": {"a": 0.118, "b": 0.119, "c": 0.106}, "S": {"a": 0.098, "b": 0.104, "c": 0.101}}}, "structure": {"cell": {"a": 7.204, "b": 7.275, "c": 10.691}, "sites": [["Mg", "4e", 0, 0.25, 0.6147], ["Mn", "4a", 0, 0, 0], ["Ti", "4c", 0.25, 0.25, 0.25], ["S", "8h", 0, 0.0188, 0.247], ["S", "8i", 0.2317, 0.25, 0.0208]], "relaxed_in": "r²SCAN", "starting_structure": "a calculated one from the Materials Project"}, "ground_state": {"method": "r²SCAN", "program": "dft", "energy_above_hull_meV_per_atom": 67, "magnetic_order": "ferromagnetic", "kind_of_order_is_decided_in_this_method": false}, "notes_on_the_results": {"notes": ["The zone's boundary is listed only where a wave doubles the cell. The softest mode there has 45% of its kinetic energy on S, 28% on Ti and 22% on Mn. Mn moves furthest.", "The forces are those of its calculated ferromagnetic order at 0 K.", "The remaining notes are on the crystal's structure and ground state.", "The magnetic order is undecided, since the lowest states are too close to rank with confidence."]}, "run_times": {"this_property": ["r²SCAN single point, 66 runs (spin-polarised): from 25 s (14 atoms, 192 k-points) to 4.6 min (28 atoms, 96 k-points) on 16 vCPUs, summing to 2.2 h.", "phonopy, phonon spectrum and thermal properties from given force constants (14 atoms): 3 s on 4 vCPUs (Intel Xeon).", "phonopy, phonon density of states from given force constants (14 atoms): 2 s on 4 vCPUs (Intel Xeon).", "phonopy, phonon dispersion from given force constants (14 atoms): 1 s on 4 vCPUs (Intel Xeon).", "Together these used 36 vCPU-hours."]}}